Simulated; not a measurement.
{"material": "amorphous SiO₂/largely crystalline HfO₂ with an oxide layer of 50% Ca and 50% Ta", "family": "dipole layers between amorphous silica and largely crystalline hafnia", "design": {"dopant": "Ta", "codopant": "Ca", "share": 50}, "added_cations_1e14_per_cm2": {"Ca": 3.63, "Ta": 3.63}, "method": "Learned potentials made this structure. NEP89 quenched the two films, and PET-MAD relaxed them, and then, with every mass set to 25 u, melted the middle of the stack at 5000 K, held it at 3200 K for 4.5 ps, cooled it to 1400 K in 9 ps and then to 100 K, and relaxed it. r²SCAN at 500 eV (PAW, Γ point, dipole correction) then relaxed it for up to 12 steps, towards 0.12 eV/Å. Atoms tagged 0 stayed where the potentials put them, and those tagged 2 moved as one body. The undoped stacks' and crystalline oxides' values were calculated beforehand in the DFT code, with the same PAW files. A threshold shift is the vacuum step of a blank, which is the same stack with a layer of HfO₂, less this stack's.", "check_against_measurements": "This method missed its check: for six elements, differences between mean shifts were 0.32 V off, where 0.25 was allowed and predicting no change gives 0.44. That supports a large change's direction, and not its size. The other quantities are unchecked. No measured shift was compared for Ca.", "limits": "There is no silicon channel, gate metal or fixed charge, and the layer was put at the interface by hand. The potentials have no explicit long-range electrostatics. PET-MAD's energies favour large dipoles more than r²SCAN's do, so it probably exaggerates differences between layers. The slab's free faces can set its gap. The melt's height is fixed by an assumed volume for each oxide, which the added thickness mostly repeats.", "note": "This is one small glass. Its step scatters from glass to glass by 0.6 to 1.2 V, depending on the layer, so only the mean of many is a prediction. A state's shares are as the DFT code divides it among the atoms, and another division would give other shares.", "zero_of_the_shifts": "The blank only adds HfO₂ to HfO₂, which should shift nothing, yet its vacuum step lies 0.26 ± 0.05 V from that of the stack with no layer, for an unknown cause. So the zero of these shifts is unsure by about that much, and those from the blank were mostly more negative than the measured ones.", "threshold_shift_of_all_cells_V": {"mean": -0.554, "standard_error": 0.076, "cells": 128, "mean_from_the_stack_with_no_layer": -0.289}, "r2SCAN": {"vacuum_step_hafnia_less_silica_eV": -1.841, "slab_gap_eV": 3.38, "highest_filled_state_shares": {"Si": 0.05, "O": 0.94, "Hf": 0.0, "Ca": 0.01, "Ta": 0.0}, "lowest_empty_state_shares": {"Si": 0.0, "O": 0.34, "Hf": 0.09, "Ca": 0.01, "Ta": 0.56}, "threshold_shift_V": 0.057, "largest_force_left_eV_per_angstrom": 0.098, "dopants": {"Ca": {"effective_coordination_number": 4.41, "oxygen_bond_angstrom": 2.327, "share_of_its_oxygens_on_Si": 0.47, "share_of_its_oxygens_on_Hf": 0.37}, "Ta": {"effective_coordination_number": 4.57, "oxygen_bond_angstrom": 1.926, "share_of_its_oxygens_on_Si": 0.26, "share_of_its_oxygens_on_Hf": 0.53}}, "Si_O_Si_bridges": 43, "oxygens_on_one_Si": 10, "O_O_bonds": 0}, "structure_from_the_learned_potentials": {"cell_angstrom": [10.5, 10.5, 29.0], "elements": "Si Si Si O O Si O Si O O O O O Si O Si O Si O O O Si O O Si O O O O O Si Si Si O Si Si O Si O O O O Si O Si O O O O O Si Si O O O Si Si O O O Si O O Si O O O O O O O O O O Hf O Hf Hf Hf O O Hf O O O O O O Hf Hf O Hf Hf O O Hf Hf O O Hf Hf Hf O O O Hf O Hf O Hf Hf O O O O O Hf O O Hf O O O O O O O O O O Hf O O O O O Hf O O Hf O O O Hf O Ca O O O O O O O Ca O Ta O Ta O O Ta O Ca Ta O Ca", "tags": "0111111110000101010111011111001000110011111001111100000000010000100101112111222211211221122121221212212121112212111211221111212112112221212222211111111111111111111111", "positions_angstrom": [[6.223, 4.49, 6.401], [5.787, 4.326, 9.414], [8.22, 2.823, 10.55], [4.485, 5.027, 12.358], [0.452, 7.849, 13.572], [1.228, 5.738, 10.562], [0.875, 5.07, 9.142], [10.122, 7.69, 12.177], [10.474, 6.192, 11.549], [4.187, 0.811, 5.75], [7.568, 8.087, 5.852], [6.368, 3.982, 7.929], [7.666, 4.291, 5.653], [3.898, 8.957, 11.631], [9.73, 7.758, 7.333], [4.416, 1.359, 11.804], [4.166, 2.169, 7.945], [6.933, 2.743, 13.172], [9.373, 4.705, 7.588], [8.254, 2.545, 12.161], [1.904, 7.228, 16.129], [3.498, 7.371, 16.58], [4.89, 8.663, 6.206], [3.224, 7.902, 12.664], [7.194, 8.438, 11.689], [7.08, 7.17, 10.675], [7.068, 9.8, 10.765], [5.77, 2.074, 12.226], [3.679, 10.112, 8.044], [10.27, 10.38, 7.061], [7.4, 0.011, 9.313], [9.988, 9.17, 8.075], [6.169, 7.696, 6.661], [6.127, 0.39, 8.226], [5.82, 7.312, 9.673], [3.68, 4.052, 11.452], [9.416, 6.224, 5.304], [9.2, 7.764, 5.799], [9.64, 3.363, 9.939], [2.106, 4.598, 11.313], [5.976, 8.378, 12.726], [0.149, 8.758, 11.089], [1.479, 8.64, 10.16], [8.571, 9.499, 8.752], [10.389, 3.931, 8.6], [4.728, 8.29, 10.38], [7.963, 1.473, 9.695], [5.27, 5.855, 9.365], [2.006, 7.1, 10.18], [6.729, 1.646, 14.466], [9.216, 4.729, 5.957], [3.746, 9.859, 6.424], [6.428, 7.874, 8.285], [5.076, 3.48, 5.796], [2.205, 9.547, 5.884], [0.645, 10.102, 5.728], [0.906, 2.618, 6.058], [0.977, 9.071, 8.695], [0.717, 1.18, 5.256], [3.254, 2.496, 12.017], [3.995, 2.358, 6.324], [5.842, 6.102, 6.363], [2.51, 2.918, 5.932], [4.596, 0.791, 8.707], [4.497, 0.912, 10.266], [0.59, 2.769, 7.678], [10.373, 3.712, 5.382], [2.615, 9.567, 10.786], [10.183, 8.895, 5.033], [4.259, 10.372, 12.518], [9.826, 0.736, 18.323], [4.442, 3.66, 10.052], [9.846, 4.663, 22.145], [4.63, 0.792, 20.311], [8.213, 4.689, 18.179], [4.919, 3.072, 16.8], [1.097, 0.528, 22.438], [6.346, 8.436, 23.535], [2.842, 3.19, 23.537], [6.346, 9.91, 22.146], [2.119, 5.52, 13.963], [9.926, 2.045, 19.859], [6.345, 1.938, 21.952], [3.013, 0.683, 18.316], [1.111, 3.303, 20.075], [4.594, 1.893, 23.91], [1.096, 1.898, 23.91], [2.946, 2.539, 14.842], [6.343, 2.471, 19.924], [9.845, 3.192, 23.538], [2.847, 9.913, 22.152], [9.835, 7.377, 19.89], [6.342, 3.188, 23.537], [8.055, 6.08, 20.333], [1.096, 7.146, 23.911], [9.849, 8.441, 23.539], [4.71, 10.069, 18.628], [2.846, 1.94, 21.952], [6.986, 6.5, 18.091], [4.595, 0.526, 22.437], [4.593, 5.775, 22.431], [8.057, 10.196, 18.515], [6.349, 7.186, 21.948], [6.319, 4.159, 18.72], [8.091, 1.893, 23.909], [2.776, 2.006, 19.866], [3.441, 8.46, 17.825], [1.053, 4.741, 18.718], [8.097, 7.143, 23.904], [1.095, 5.78, 22.435], [6.417, 7.442, 19.841], [1.092, 4.34, 23.964], [6.304, 1.133, 18.35], [1.263, 1.214, 16.483], [4.379, 3.282, 19.893], [4.594, 4.334, 23.958], [9.772, 2.003, 16.411], [1.11, 0.79, 20.346], [9.852, 1.942, 21.954], [2.846, 8.439, 23.537], [9.173, 8.645, 17.479], [1.095, 6.0, 20.385], [8.214, 8.637, 19.939], [8.299, 3.3, 19.791], [8.094, 4.336, 23.96], [8.592, 5.78, 16.272], [9.848, 9.913, 22.151], [6.389, 8.977, 18.151], [9.913, 5.932, 18.49], [6.345, 4.66, 22.145], [2.883, 7.386, 19.823], [8.071, 0.828, 20.283], [4.597, 7.141, 23.904], [2.844, 7.19, 21.95], [9.856, 7.192, 21.951], [2.625, 3.34, 17.89], [8.094, 5.775, 22.433], [1.099, 8.385, 19.543], [2.842, 4.662, 22.149], [8.095, 0.525, 22.438], [4.598, 9.583, 23.962], [8.094, 9.585, 23.963], [1.098, 9.588, 23.967], [4.418, 4.638, 18.233], [8.598, 8.12, 12.47], [5.503, 9.613, 14.519], [6.867, 7.948, 15.303], [10.163, 2.708, 14.74], [4.715, 6.085, 20.059], [7.782, 3.158, 16.758], [4.693, 0.589, 16.281], [3.935, 7.991, 15.106], [4.482, 6.094, 16.764], [5.74, 6.083, 13.791], [6.807, 4.174, 13.781], [7.909, 7.41, 16.68], [4.592, 8.628, 20.059], [6.458, 1.879, 16.335], [7.061, 3.945, 10.338], [7.984, 0.605, 16.523], [2.173, 7.266, 14.165], [2.682, 5.885, 18.468], [1.368, 3.402, 13.516], [3.108, 1.909, 16.49], [10.117, 3.406, 17.896], [1.098, 9.828, 17.848]]}, "structure_after_r2SCAN": {"cell_angstrom": [10.5, 10.5, 29.0], "elements": "Si Si Si O O Si O Si O O O O O Si O Si O Si O O O Si O O Si O O O O O Si Si Si O Si Si O Si O O O O Si O Si O O O O O Si Si O O O Si Si O O O Si O O Si O O O O O O O O O O Hf O Hf Hf Hf O O Hf O O O O O O Hf Hf O Hf Hf O O Hf Hf O O Hf Hf Hf O O O Hf O Hf O Hf Hf O O O O O Hf O O Hf O O O O O O O O O O Hf O O O O O Hf O O Hf O O O Hf O Ca O O O O O O O Ca O Ta O Ta O O Ta O Ca Ta O Ca", "tags": "0111111110000101010111011111001000110011111001111100000000010000100101112111222211211221122121221212212121112212111211221111212112112221212222211111111111111111111111", "positions_angstrom": [[6.223, 4.49, 6.401], [5.882, 4.324, 9.433], [8.287, 2.794, 10.546], [4.688, 4.952, 12.402], [0.644, 7.789, 13.682], [1.366, 5.72, 10.555], [0.905, 5.033, 9.178], [10.338, 7.664, 12.256], [10.677, 6.181, 11.607], [4.187, 0.811, 5.75], [7.568, 8.087, 5.852], [6.368, 3.982, 7.929], [7.666, 4.291, 5.653], [3.949, 8.952, 11.604], [9.73, 7.758, 7.333], [4.57, 1.314, 11.832], [4.166, 2.169, 7.945], [7.146, 2.62, 13.223], [9.373, 4.705, 7.588], [8.396, 2.507, 12.145], [2.354, 7.234, 16.238], [4.007, 7.239, 16.541], [4.89, 8.663, 6.206], [3.296, 7.91, 12.659], [7.39, 8.383, 11.685], [7.27, 7.174, 10.606], [7.164, 9.778, 10.807], [5.927, 1.956, 12.345], [3.679, 10.112, 8.044], [10.27, 10.38, 7.061], [7.402, 0.001, 9.326], [9.988, 9.17, 8.075], [6.169, 7.696, 6.661], [6.127, 0.39, 8.226], [5.937, 7.301, 9.702], [3.851, 4.038, 11.461], [9.416, 6.224, 5.304], [9.2, 7.764, 5.799], [9.688, 3.32, 9.925], [2.304, 4.622, 11.303], [6.243, 8.225, 12.778], [0.357, 8.749, 11.183], [1.57, 8.624, 10.122], [8.571, 9.499, 8.752], [10.389, 3.931, 8.6], [4.867, 8.266, 10.451], [7.954, 1.467, 9.697], [5.358, 5.846, 9.452], [2.109, 7.086, 10.1], [7.198, 1.449, 14.454], [9.216, 4.729, 5.957], [3.746, 9.859, 6.424], [6.428, 7.874, 8.285], [5.076, 3.48, 5.796], [2.205, 9.547, 5.884], [0.645, 10.102, 5.728], [0.906, 2.618, 6.058], [0.977, 9.071, 8.695], [0.717, 1.18, 5.256], [3.432, 2.48, 12.048], [3.995, 2.358, 6.324], [5.842, 6.102, 6.363], [2.51, 2.918, 5.932], [4.596, 0.791, 8.707], [4.604, 0.922, 10.278], [0.59, 2.769, 7.678], [10.373, 3.712, 5.382], [2.732, 9.563, 10.699], [10.183, 8.895, 5.033], [4.388, 10.311, 12.507], [10.49, 0.562, 18.327], [4.561, 3.618, 10.058], [10.521, 4.528, 22.153], [5.299, 0.658, 20.313], [8.844, 4.556, 18.128], [5.551, 2.922, 16.838], [1.772, 0.393, 22.446], [7.021, 8.302, 23.543], [3.517, 3.055, 23.545], [7.021, 9.776, 22.154], [2.377, 5.506, 14.056], [10.583, 1.893, 19.859], [7.02, 1.803, 21.96], [3.646, 0.535, 18.334], [1.759, 3.158, 20.088], [5.269, 1.759, 23.918], [1.77, 1.764, 23.918], [3.502, 2.547, 14.906], [7.0, 2.332, 19.918], [10.52, 3.057, 23.546], [3.522, 9.778, 22.16], [10.494, 7.214, 19.9], [7.017, 3.054, 23.545], [8.717, 5.956, 20.346], [1.771, 7.012, 23.919], [10.524, 8.306, 23.547], [5.349, 9.936, 18.623], [3.521, 1.806, 21.96], [7.567, 6.345, 18.113], [5.27, 0.392, 22.445], [5.268, 5.64, 22.439], [8.711, 10.052, 18.514], [7.024, 7.052, 21.956], [6.971, 4.012, 18.71], [8.766, 1.759, 23.916], [3.43, 1.864, 19.874], [4.102, 8.307, 17.801], [1.694, 4.59, 18.728], [8.771, 7.009, 23.912], [1.77, 5.645, 22.442], [7.074, 7.307, 19.856], [1.766, 4.206, 23.972], [6.945, 0.988, 18.34], [1.902, 1.04, 16.466], [5.031, 3.148, 19.87], [5.269, 4.2, 23.966], [10.365, 1.825, 16.426], [1.775, 0.651, 20.358], [10.526, 1.808, 21.962], [3.521, 8.304, 23.545], [9.751, 8.507, 17.432], [1.747, 5.855, 20.393], [8.892, 8.498, 19.93], [8.958, 3.149, 19.758], [8.769, 4.201, 23.968], [9.136, 5.699, 16.267], [10.523, 9.778, 22.158], [7.041, 8.83, 18.16], [10.553, 5.77, 18.495], [7.02, 4.526, 22.153], [3.542, 7.242, 19.83], [8.734, 0.683, 20.285], [5.272, 7.007, 23.912], [3.519, 7.055, 21.958], [10.531, 7.058, 21.959], [3.257, 3.196, 17.902], [8.769, 5.64, 22.441], [1.756, 8.228, 19.527], [3.517, 4.528, 22.157], [8.77, 0.39, 22.445], [5.273, 9.449, 23.97], [8.769, 9.45, 23.971], [1.773, 9.454, 23.975], [5.07, 4.502, 18.217], [8.8, 8.081, 12.464], [5.914, 9.498, 14.497], [7.302, 7.859, 15.358], [10.688, 2.519, 14.751], [5.379, 5.953, 20.064], [8.421, 3.012, 16.731], [5.278, 0.468, 16.287], [4.334, 7.842, 15.034], [4.977, 5.933, 16.657], [5.975, 5.965, 13.87], [6.991, 4.006, 13.932], [8.414, 7.321, 16.684], [5.234, 8.5, 20.059], [7.07, 1.743, 16.331], [7.153, 3.94, 10.354], [8.606, 0.478, 16.512], [2.41, 7.246, 14.239], [3.334, 5.73, 18.492], [1.81, 3.352, 13.594], [3.71, 1.792, 16.493], [10.773, 3.247, 17.885], [1.757, 9.615, 17.78]]}, "run_times": ["melt and quench of 2 cells with the learned potential PET-MAD, 64 runs (166 atoms): 2,098 to 5,606 s each on 4 vCPUs (AMD EPYC, Intel Xeon).", "r²SCAN relaxation, 128 runs (166 atoms): 123 to 838 s each on 16 vCPUs (AMD EPYC, Intel Xeon).", "HSE06 single point, 4 runs (166 atoms): 647 to 908 s each on 16 vCPUs (AMD EPYC, Intel Xeon)."]}